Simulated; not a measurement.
{"formula": "GaS", "space_group": "P6_3/mmc", "property": "self-trapping of a carrier as a small polaron", "of": {"carrier": "hole"}, "method": {"name": "r²SCAN+rVV10 supercell at one k-point, searched from several distortions in PBEsol, with the carrier's self-interaction avoided by taking its energy from an orbital of the distorted, neutral cell and its forces from a run with a twentieth of it, and corrected for the cell's size", "program": "VASP 6.6.1, with our DFT code for the permittivities, and pydefect 0.10.1 for the correction", "known_error": "In 34 cases in oxides and halides, of which only three were free holes, it agreed with measurement on whether a carrier traps itself."}, "notes": ["The remaining notes are on the crystal's structure and ground state.", "The gap in r²SCAN+rVV10 is typically 20 to 30% too narrow, by our tests."], "structure": {"cell": {"a": 3.579, "c": 15.566}, "sites": [["Ga", "4f", "1/3", "2/3", 0.1717], ["S", "4f", "1/3", "2/3", 0.6029]], "relaxed_in": "r²SCAN+rVV10", "starting_structure": "a measured one from the Crystallography Open Database"}, "values": {"trapping_energy_eV": null}, "ground_state": {"method": "r²SCAN+rVV10", "program": "our DFT code", "energy_above_hull_meV_per_atom": 0, "magnetic_order": "none"}, "notes_on_the_results": {"notes": ["The supercell has 56 atoms, and its images lie 9.5 Å apart. In that cell, at one mean-value k-point, away from Γ, VASP relaxed five starting distortions with PBEsol, and then with r²SCAN+rVV10 the lowest that stayed localised and the likeliest that didn't. In r²SCAN+rVV10, at that k-point, the undistorted cell's highest filled orbital is 68% on S and 32% on Ga, counting only what lies within spheres about the atoms. The hole's level is the energy of the highest filled orbital of the distorted, neutral cell.", "Self-trapping energy: not settled, since the hole keeps mostly to one part of the cell, but no two atoms hold a fifth of its orbital, which is the least that counts as localised here.", "In the lowest state whose relaxation finished in r²SCAN+rVV10, the hole costs 0.47 eV more than a free one at the valence-band top, and its level lies 0.05 eV below that edge. These numbers, and the structure below, are only for information and may be wrong.", "12% of its orbital is on one Ga, with 12% on another Ga and 47% in all on six S nearby. The first Ga's 3 bonds to S, of 2.33 Å, shorten by 0.05 Å, and its bond to Ga, of 2.44 Å, lengthens by 0.13 Å.", "These energies already include pydefect's correction for the cell's small size, mostly for the ions' polarisation beyond it. It lowers the hole's energy by 0.09 eV and deepens its level by 0.21 eV, but those parts depend on the supercell. The correction uses a high-frequency permittivity of 4.8 to 6.4 by axis, and a static permittivity of 5.3 to 9.4 by axis."]}, "run_times": {"this_property": ["Our DFT code, r²SCAN single point, 2 runs (8 atoms): 5 s (98 k-points) and 7 s (363 k-points) on 4 vCPUs (AMD EPYC).", "Our DFT code, r²SCAN single point with band energies, 2 runs (8 atoms, 98 k-points): 6 s (bands at 8 k-points) and 8 s (bands at 53 k-points) on 4 vCPUs (AMD EPYC).", "Our DFT code, r²SCAN DFPT Γ-point phonons, permittivity and Born charges with their ground state (8 atoms, 128 k-points, further k-points of its own for the field's response): 23 s on 16 vCPUs (AMD EPYC).", "pydefect, finite-size charge corrections, 2 runs: 4 to 6 s each on 4 vCPUs (AMD EPYC)."]}}